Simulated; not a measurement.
{"formula": "YSc3", "space_group": "P-6m2", "property": "Bader charges", "method": {"name": "r²SCAN, with Bader's analysis of the density", "program": "our DFT code", "known_error": "In our tests on over 100 crystals, our DFT code's and VASP's mean charges of an element differed by 0.01 e in the median, and by about 0.3 e at most, in perchlorates, where our DFT code's match a calculation with all the electrons."}, "notes": ["A Bader charge is not an oxidation state: in a salt it's usually smaller, and in an alloy it also counts how the atoms share the space.", "Our own script averages the atoms' charges, and gives any maximum of the density on a bond between two like atoms of a non-metal or metalloid to those atoms.", "Electrons between the atoms, as in an electride, count as an atom's unless the density has a maximum there.", "The remaining notes are on the crystal's structure and ground state.", "r²SCAN can give a metal moments that are too large, or that the real one lacks, and can choose the wrong order."], "caution": "Some of these results are doubtful; see the notes after them.", "values": {"mean_charges_e": {"Y": -0.24, "Sc": null}, "mean_basin_volumes_Å3": {"Y": 31.9, "Sc": 23.6}, "electrons_outside_the_atoms_per_formula_unit": null}, "structure": {"cell": {"a": 3.383, "c": 10.931}, "sites": [["Y", "1a", 0, 0, 0], ["Sc", "1b", 0, 0, 0.5], ["Sc", "2h", "1/3", "2/3", 0.2602]], "relaxed_in": "r²SCAN", "starting_structure": "a calculated one from the Alexandria database"}, "ground_state": {"method": "r²SCAN", "program": "our DFT code", "energy_above_hull_meV_per_atom": 45, "magnetic_order": "ferromagnetic", "kind_of_order_is_decided_in_this_method": false}, "notes_on_the_results": {"notes": ["The density has maxima away from the nuclei, whose 0.67 electrons per formula unit belong to no atom.", "Some are so faint that a small change of the density could remove them. Sc has +0.30 e with them and about +0.09 without, so its charge is not settled.", "The basins leave out 5% of the cell, where the density is under 0.001 electrons per bohr³ or belongs to no atom.", "The remaining notes are on the crystal's structure and ground state.", "Another structure of this formula, one built by analogy with a form of Lu₃Y, in space group P6_3/mmc, lies 22 meV per atom below the crystal.", "The magnetic order is undecided, since the lowest states are too close to rank with confidence."]}, "run_times": {"this_property": ["Our DFT code, r²SCAN single point with Bader charges (4 atoms, 2,400 k-points, spin-polarised): 3.0 min on 4 vCPUs (Intel Xeon)."]}}